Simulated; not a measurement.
{"formula": "UP2S6", "space_group": "P4_2/m", "property": "refractive index and optical absorption", "method": {"name": "r²SCAN+rVV10 by independent particles, moved to HSE06's gap, without excitons, local fields, phonons or spin–orbit coupling", "program": "dft", "known_error": "In our test on PbTe, whose gap spin–orbit coupling nearly closes, this method falsely made it a solar cell of 28% efficiency."}, "notes": ["Spin–orbit coupling, which is left out, splits a partly filled f shell, and may change the gap and this spectrum markedly.", "The onsets share the error of HSE06's gap. We have no test on such magnets, and in our tests on four magnetic dioxides of actinides HSE06 missed the measured gap by 0.3 eV on average.", "The remaining notes are on the crystal's structure and ground state.", "A partly filled 5f shell has several states in r²SCAN, and a calculation can end in one that is up to 0.1 eV per atom above the lowest, with another gap and another ranking of the magnetic orders.", "The ground state's moments on uranium are the spins alone, without the orbital moments that spin–orbit coupling brings. The real moments on uranium, and their order, may be quite different, or they may vanish.", "r²SCAN puts the filled 5f levels of uranium too high and the empty ones too low, so the real gap may be much wider than r²SCAN's.", "The ground state's two gaps alone don't show whether spin–orbit coupling has inverted the bands.", "With spin–orbit coupling a gap in r²SCAN+rVV10 is usually too narrow, unless the bands are inverted, so it needn't be nearer the real one than the gap without.", "r²SCAN+rVV10 can choose the wrong magnetic order, or give one to a crystal that really has none."], "caution": "Some of these results are doubtful; see the notes after them.", "structure": {"cell": {"a": 6.825, "c": 9.769}, "sites": [["U", "2e", 0, 0, 0.25], ["P", "4j", 0.0597, 0.3467, 0], ["S", "4j", 0.1831, 0.8271, 0], ["S", "8k", 0.218, 0.3203, 0.1731]], "relaxed_in": "r²SCAN+rVV10", "starting_structure": "a calculated one from the Materials Project"}, "values": {"refractive_index_at_long_wavelengths": 2.25, "electronic_permittivity": 5.05, "refractive_index_at_589_nm": 2.35, "refractive_index_at_589_nm_by_polarisation": {"across c": 2.28, "along c": 2.48}, "birefringence_at_long_wavelengths": 0.175, "birefringence_at_589_nm": 0.198, "abbe_number": null, "onset_of_direct_absorption_at_1_per_μm_eV": 2.69, "onset_above_band_gap_eV": 0.19, "onset_of_direct_absorption_at_10_per_μm_eV": 3.77, "direct_absorption_at_589_nm_per_μm": 0, "efficiency_of_an_ideal_solar_cell_0.5_μm_thick_by_direct_absorption_percent": 8.1}, "ground_state": {"method": "r²SCAN+rVV10", "program": "dft", "energy_above_hull_meV_per_atom": 0, "magnetic_order": "ferromagnetic"}, "notes_on_the_results": {"notes": ["Spin–orbit coupling takes much of r²SCAN+rVV10's gap, so this spectrum, which lacks it, may be far from the real one.", "Every transition is moved up by 1.89 eV, which makes the least direct gap 2.53 eV, as in HSE06. The band gap in HSE06 is 2.51 eV, and without phonons nothing is absorbed between the two.", "The transition across r²SCAN+rVV10's least direct gap, at Γ, is forbidden or nearly so: its Kane energy 2|p|²/m is under 0.01 eV. The first transition at that point whose mean Kane energy is 1 eV or more lies 2.54 eV higher.", "Some polarisation reaches 1 per μm at 2.68 eV, and at 2.85 eV all of them do, a spread of 0.17 eV. By axis, it is first reached at 2.68 eV across c and 2.85 eV along c.", "Up to 10 eV, the mean ε₂, smoothed, has peaks of 0.53 at 2.9 eV, 3.6 at 5.0 eV, 7.0 at 7.7 eV and 6.8 at 9.1 eV.", "The mean index rises by 0.1142 from 656 to 486 nm, for an Abbe number of 11.8, which doesn't count, since the crystal absorbs at or near those wavelengths.", "Sunlight (AM1.5G) offers 6.1 mA/cm² above the band gap of 2.51 eV, of which a film 500 nm thick on a mirror, with no reflection at its front, absorbs 4.0. With only the radiative loss of a perfect absorber with that gap, a film's efficiency would be 8.1%. That is as uncertain as the absorption near the edge.", "The shift exceeds the gap that it corrects, so the strength of the absorption near the edge is uncertain. Where that absorption is strong, the index is uncertain too, even at long wavelengths. In a magnet one shift for all transitions is crude, and those within an ion's own shell, which colour many such crystals, are missing. Local fields, which are strong in a molecule or a molecular ion, would lower the index most along its bonds, and can halve the birefringence. With uranium, spin–orbit coupling could lower the edge by anything from almost nothing to about 1.2 eV, depending on which states form it. If p, d or f levels of uranium form a band edge, spin–orbit coupling mixes them, which can brighten a weak or forbidden transition, though not one that parity forbids, and can shrink the spread between polarisations. r²SCAN+rVV10 misplaces the f levels of uranium, so the transitions from or to them are unreliable."]}, "run_times": {"this_property": ["HSE06 single point with band energies (18 atoms, 3×3×3 k-mesh, bands at 6 k-points, spin-polarised): 5.1 min on 16 vCPUs (AMD EPYC).", "HSE06 single point with band energies (18 atoms, 3×3×3 k-mesh, bands at 6 k-points, spin-polarised): 9.4 min on 32 vCPUs (AMD EPYC).", "PBEsol+U single point, 6 runs (18 atoms, 8 k-points, spin-polarised): 14 to 80 s each on 4 vCPUs (AMD EPYC), summing to 4.3 min.", "PBEsol+U search for the lowest filling of the orbitals (18 atoms, 8 k-points, spin-polarised, light settings): 2.7 min on 4 vCPUs (AMD EPYC).", "r²SCAN+rVV10 single point with independent-particle optics, 2 runs (18 atoms, 96 k-points, spin-polarised): 41 s (1 k-point for the optics, 52 empty bands) and 7.0 min (107 empty bands) on 16 vCPUs (AMD EPYC).", "Together these used 8.9 vCPU-hours."]}}